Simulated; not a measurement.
{"formula": "ScIrZn2", "space_group": "I4/mmm", "property": "Mössbauer parameters", "of": {"nucleus": "193Ir"}, "method": {"name": "r²SCAN", "program": "dft", "known_error": "These runs use's own PAW data, which differ from the ground state's."}, "notes": ["Spin–orbit coupling is left out, which can move the gradients at and beside Ir. In our tests it moved some heavy elements' by next to nothing, and Bi's in Bi₂Se₃ by over half.", "The line was fitted to shifts from −2.26 to +0.26 mm/s, so one outside that range may be further off."], "values": {"sites": {"Ir": {"isomer_shift_mm_per_s": 0.3, "quadrupole_splitting_mm_per_s": -0.24, "Vzz_1e21_V_per_m2": -1.58, "asymmetry": 0, "Vzz_axis": "along c"}}}, "structure": {"cell": {"a": 3.921, "c": 7.877}, "sites": [["Sc", "2a", 0, 0, 0], ["Ir", "2b", 0, 0, 0.5], ["Zn", "4d", 0, 0.5, 0.25]], "relaxed_in": "r²SCAN", "starting_structure": "a calculated one from the Alexandria database"}, "ground_state": {"method": "r²SCAN", "program": "dft", "energy_above_hull_meV_per_atom": 74, "magnetic_order": "none"}, "notes_on_the_results": {"notes": ["The parameters are for atoms at rest. Velocities are for the γ ray of 73 keV. The splitting has the sign of eQVzz, for the ground level's tabulated quadrupole moment Q of +751 mb (Stone, IAEA, INDC(NDS)-0833, 2021).", "By Löwdin's projections in the DFT code, Ir's d orbitals hold 8.37 electrons, and dxy + dx²−y² − (dxz + dyz)/2 − dz² is +0.06, with z along the axis of Vzz. These counts move charge from anions to cations, so they compare only between sites with like neighbours, and to about 0.03 electron. A positive imbalance makes Vzz more positive, but uneven p orbitals, which aren't counted, often outweigh it.", "The isomer shift is against Ir metal, from the density at the nucleus by a straight line that is fitted to the measured shifts of 7 sites. So few sites make the known error itself unsure, and five of them are complex ions, which we calculated in salts of our own choice."]}, "run_times": {"this_property": ["r²SCAN single point with electric field gradients (4 atoms, 16,000 k-points): 2.7 min on 4 vCPUs (Intel Xeon).", "r²SCAN single point with electric field gradients on a coarser k-mesh as a check (4 atoms, 6,615 k-points): 36 s on 4 vCPUs (Intel Xeon).", "r²SCAN single point (4 atoms, 3,456 k-points): 23 s on 4 vCPUs (AMD EPYC).", "Together these used 15 vCPU-minutes."]}}